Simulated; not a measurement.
{"formula": "Y3Ru2Ge4", "space_group": "C2/m", "property": "orbital make-up of the electronic states", "method": {"name": "r²SCAN, with Löwdin's projections of the states", "program": "our DFT code", "known_error": "In our tests on 61 crystals, our DFT code and VASP agreed within 0.05 eV on a centre and 1 point on a share nine times in ten, but another choice of orbitals often changes a share by 10 to 60% of itself, and typically moves a centre by 0.1 eV, or by 0.3 for an early metal's d and 0.7 for a metal's p."}, "notes": ["Our DFT code projects the states on free atoms' orbitals, made orthogonal by Löwdin's method, and our own script averages over energy, so counts and shares are approximate.", "A shell's centre is the mean energy of the middle 80% of its filled states, over all its element's atoms, and its marks are the means around their 10% and 90% points. Its count includes its share of the bonds, so a formally empty shell has one too.", "Energies are from the Fermi level, and states are counted down to −12 eV, or −17 for Y 4d, Ge 4s and Ge 4p. A shell may have gaps between its marks, so its centre is a mean and needn't be a level. Weight in a distant band can pull a mark far out, and the centre too.", "Densities of states are of both spins, and are converged to about 5%, except beside narrow peaks and in dips. Those at the Fermi level are averaged over about 0.1 eV, so beside a steep edge they take in its tail.", "The rest of the states lies in shells that aren't named, such as most elements' outer s, or in no orbital, as between the atoms. Most metals' empty p shells aren't projected on, so their neighbours' counts and shares take in part of that weight.", "The d shell of Y is wide enough to take in part of the neighbours' states, so its weight in the filled states and at the Fermi level can be too high."], "values": {"filled_shells": {"Y 4d": {"electrons_per_atom": 2.1, "centre_eV": -2.53, "lower_mark_eV": -7.8, "upper_mark_eV": -0.4}, "Ru 4d": {"electrons_per_atom": 7.5, "centre_eV": -2.42, "lower_mark_eV": -4.5, "upper_mark_eV": -0.8}, "Ge 4s": {"electrons_per_atom": 1.3, "centre_eV": -8.99, "lower_mark_eV": -10.4, "upper_mark_eV": -5.0}, "Ge 4p": {"electrons_per_atom": 2.8, "centre_eV": -3.11, "lower_mark_eV": -5.4, "upper_mark_eV": -1.0}}, "states_at_the_fermi_level_per_eV_per_atom": 0.46, "mean_states_per_eV_per_atom_in_ranges_from_the_fermi_level": {"−1.5 to 0 eV": 0.67, "−0.3 to 0 eV": 0.49, "0 to 0.3 eV": 0.38, "0 to 1.5 eV": 0.48}, "shares_at_the_fermi_level_percent": {"Ru 4d": 35, "Y 4d": 34, "Ge 4p": 23, "Ge 4s": 3, "the rest": 5}, "states_at_the_fermi_level_per_eV_per_atom_of_its_element": {"Y 4d": 0.48, "Ru 4d": 0.72, "Ge 4s": 0.028, "Ge 4p": 0.24}}, "structure": {"cell": {"a": 10.734, "b": 4.311, "c": 8.148, "beta": 109.37}, "sites": [["Y", "2a", 0, 0, 0], ["Y", "4i", 0.3781, 0, 0.3034], ["Ru", "4i", 0.3177, 0, 0.6399], ["Ge", "4i", 0.096, 0, 0.4043], ["Ge", "4i", 0.2863, 0, 0.9211]], "relaxed_in": "r²SCAN", "starting_structure": "a calculated one from the Alexandria database"}, "ground_state": {"method": "r²SCAN", "program": "our DFT code", "energy_above_hull_meV_per_atom": 3, "magnetic_order": "none"}, "notes_on_the_results": {"notes": ["Within 1.5 eV of the Fermi level the density of states, per eV and atom and averaged over about 0.1 eV, is highest (0.99) at −1.05 eV. Within 1.5 eV of the Fermi level it is lowest (0.35) at +0.25 eV."]}, "run_times": {"this_property": ["Our DFT code, r²SCAN single point with density of states (9 atoms, 405 k-points, 2,601-point k-mesh for the density of states): 45 s on 16 vCPUs (AMD EPYC)."]}}